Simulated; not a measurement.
{"formula": "GdCI", "space_group": "C2/m", "property": "orbital make-up of the electronic states", "method": {"name": "r²SCAN+rVV10, with Löwdin's projections of the states", "program": "our DFT code", "known_error": "In our tests on 61 crystals, our DFT code and VASP agreed within 0.05 eV on a centre and 1 point on a share nine times in ten, but another choice of orbitals often changes a share by 10 to 60% of itself, and typically moves a centre by 0.1 eV, or by 0.3 for an early metal's d and 0.7 for a metal's p."}, "notes": ["Our DFT code projects the states on free atoms' orbitals, made orthogonal by Löwdin's method, and our own script averages over energy, so counts and shares are approximate.", "A shell's centre is the mean energy of the middle 80% of its filled states, over all its element's atoms, and its marks are the means around their 10% and 90% points. Its count includes its share of the bonds, so a formally empty shell has one too.", "r²SCAN puts Gd's filled 4f states about 3 eV too high, and its empty ones too low.", "Energies are from the Fermi level, and states are counted down to −12 eV, or −17 for Gd 5d, C 2p and I 5p. A shell may have gaps between its marks, so its centre is a mean and needn't be a level. Weight in a distant band can pull a mark far out, and the centre too.", "Densities of states are of both spins, and are converged to about 5%, except beside narrow peaks and in dips. Those at the Fermi level are averaged over about 0.1 eV, so beside a steep edge they take in its tail.", "The rest of the states lies in shells that aren't named, such as most elements' outer s, or in no orbital, as between the atoms. Most metals' empty p shells aren't projected on, so their neighbours' counts and shares take in part of that weight.", "The d shell of Gd is wide enough to take in part of the neighbours' states, so its weight in the filled states and at the Fermi level can be too high.", "These states are calculated without spin–orbit coupling, which would split Gd 4f and I 5p.", "The remaining notes are on the crystal's structure and ground state.", "A non-collinear magnetic order, of which none was calculated, may be lower.", "Without a U, r²SCAN+rVV10 can turn an insulating oxide or halide with moments into a metal."], "caution": "The crystal's structure or ground state is in some doubt; see the notes after the results.", "structure": {"cell": {"a": 7.299, "b": 3.943, "c": 10.513, "beta": 93.78}, "sites": [["Gd", "4i", 0.1437, 0, 0.1332], ["C", "4i", 0.4234, 0, 0.03], ["I", "4i", 0.1742, 0, 0.6662]], "relaxed_in": "r²SCAN+rVV10", "starting_structure": "a calculated one, made by putting other elements into a structure from the Materials Project or the Crystallography Open Database and relaxing it with the learned potential PET-OMat"}, "values": {"filled_shells": {"Gd 5d": {"electrons_per_atom": 2.0, "centre_eV": null, "lower_mark_eV": null, "upper_mark_eV": -0.5}, "Gd 4f": {"electrons_per_atom": 7.1, "centre_eV": -5.43, "lower_mark_eV": -5.6, "upper_mark_eV": -5.2}, "C 2p": {"electrons_per_atom": 3.1, "centre_eV": null, "lower_mark_eV": null, "upper_mark_eV": -2.1}, "I 5p": {"electrons_per_atom": 5.2, "centre_eV": -3.48, "lower_mark_eV": -4.7, "upper_mark_eV": -2.5}}, "states_at_the_fermi_level_per_eV_per_atom": 0.21, "mean_states_per_eV_per_atom_in_ranges_from_the_fermi_level": {"−1.5 to 0 eV": 0.2, "−0.3 to 0 eV": 0.24, "0 to 0.3 eV": 0.24, "0 to 1.5 eV": 0.41}, "shares_at_the_fermi_level_percent": {"Gd 5d": 54, "C 2p": 30, "Gd 4f": 8, "I 5p": 6, "the rest": 3}, "states_at_the_fermi_level_per_eV_per_atom_of_its_element": {"Gd 5d": 0.34, "Gd 4f": 0.048, "C 2p": 0.19, "I 5p": 0.04}}, "ground_state": {"method": "r²SCAN+rVV10", "program": "our DFT code", "energy_above_hull_meV_per_atom": 0, "magnetic_order": "antiferromagnetic"}, "notes_on_the_results": {"notes": ["Part of Gd 5d lies far down, among the s bands, which pull its lower mark down to −10.4 eV, and can pull its centre too, which comes out at −3.70 eV, so neither is given as a value.", "Part of C 2p lies far down, among the s bands, which pull its lower mark down to −9.8 eV, and can pull its centre too, which comes out at −4.81 eV, so neither is given as a value.", "Within 1.5 eV of the Fermi level the density of states, per eV and atom and averaged over about 0.1 eV, is highest (1.88) at the upper end of that range. Within 1.5 eV of the Fermi level it is lowest (0.14) at the lower end of that range.", "The remaining notes are on the crystal's structure and ground state.", "r²SCAN+rVV10 can choose the wrong magnetic order in a metal."]}, "run_times": {"this_property": ["Our DFT code, r²SCAN+rVV10 single point with density of states (12 atoms, 405 k-points, 2,890-point k-mesh for the density of states, spin-polarised): 1.9 min on 16 vCPUs (AMD EPYC)."]}}